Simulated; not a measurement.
{"formula": "HgAl2Te4", "space_group": "I-4", "property": "surface energy and band edges", "of": {"face": "(0 0 1)", "terminations": ["half a plane of Al, with 2 Te at 1.32 Å beneath it as cut", "half a plane of Al, with 2 Te at 1.32 Å beneath it as cut"]}, "method": {"name": "r²SCAN+rVV10 on a slab, with HSE06 for the band edges that are marked so", "program": "dft", "known_error": "In our tests on ten faces, ionisation energies were on average 0.4 eV off in HSE06 and 0.8 in r²SCAN, and up to 1.1 and 1.7 too low (MgO), and seven faces' affinities 0.3 and 0.4 eV off on average, and up to 0.9 and 1.2; the surface energy is untested."}, "notes": ["The band edges are the crystal's own, and leave out the face's states in the gap, which either side may hold.", "The cut leaves half of one plane on each side, and a face that ends in a whole plane can have very different values.", "The cut breaks 5.2 Al–Te (2.64 Å) bonds per nm², for the two new faces together.", "The slab's two sides end in the same planes, but their atoms may lie differently, so its energy and stress are their means, and any pair of numbers has one for each.", "The slab is bare and stoichiometric. A learned potential (PET-OMat) chose its cut and starting positions, from which r²SCAN+rVV10 relaxed it, with its middle held. A reconstruction may have been missed.", "The remaining notes are on the crystal's structure and ground state.", "The gap in r²SCAN+rVV10 is typically 20 to 30% too narrow, by our tests.", "With spin–orbit coupling a gap in r²SCAN+rVV10 is usually too narrow, so it needn't be nearer the real one than the gap without."], "caution": "Some of these results are doubtful; see the notes after them.", "values": {"mean_surface_energy_J_per_m2": 0.62, "ionisation_energy_eV": [6.16, 6.16], "electron_affinity_eV": [4.63, 4.63], "ionisation_energy_hse06_eV": [6.4, 6.4], "electron_affinity_hse06_eV": [4.44, 4.44], "filled_surface_states_above_valence_top_eV": 0.98, "empty_surface_states_below_conduction_bottom_eV": 0.26, "mean_tensile_surface_stress_averaged_over_directions_N_per_m": -0.2, "outer_atoms_move_out_from_slab_middle_A": [{"Al": -2.77}, {"Al": -2.77}]}, "structure": {"cell": {"a": 6.176, "c": 11.795}, "sites": [["Hg", "2a", 0, 0, 0], ["Al", "2b", 0, 0, 0.5], ["Al", "2c", 0, 0.5, 0.25], ["Te", "8g", 0.2243, 0.2465, 0.6386]], "relaxed_in": "r²SCAN+rVV10", "starting_structure": "a calculated one from the Materials Project", "slab": {"atoms": 56, "thickness_A": 23.6, "surface_cell": {"a": 8.73, "b": 8.73, "gamma": 90.0}}}, "ground_state": {"method": "r²SCAN+rVV10", "program": "dft", "energy_above_hull_meV_per_atom": 0, "magnetic_order": "none"}, "notes_on_the_results": {"notes": ["Relaxing forms new Al–Te bonds of 2.74 Å in place of severed ones.", "It moves Al atoms by up to 2.8 Å, so the values are of a face that has rearranged, and may no longer end as it was cut.", "The slab has a gap of at most 0.3 eV, because its faces have states of their own or charge passes between them. Moments or a larger reconstruction could widen the gap and lower the energy.", "The values leave out spin–orbit coupling, which takes the crystal's gap from 1.53 to 1.27 eV, and can move both band edges."]}, "run_times": {"this_property": ["The learned potential PET-OMat, first guess at the structure, which DFT may not use (7 atoms): 13 s on 4 vCPUs (Intel Xeon).", "The learned potential PET-OMat, screening and relaxations of candidate slabs, 4 runs (at most 128 atoms): from 52 s (1 face) to 4.8 min (13 faces) on 16 vCPUs (AMD EPYC), summing to 8.6 min.", "r²SCAN+rVV10 single point, 11 runs: from 8 s (7 atoms, 60 k-points) to 8.5 min (14 atoms, 539 k-points) on 4 vCPUs, summing to 19 min.", "r²SCAN+rVV10 single point, 15 runs: from 11 s (14 atoms, 36 k-points) to 6.2 min (84 atoms, 32 k-points, cell with vacuum) on 16 vCPUs, summing to 26 min.", "r²SCAN+rVV10 single point (28 atoms, 72 k-points, cell with vacuum): 7 s on one H100 GPU.", "r²SCAN+rVV10 single point, 2 runs (7 atoms): 4 s (64 k-points) and 71 s (960 k-points) on 4 vCPUs.", "r²SCAN+rVV10 relaxation in a fixed cell, 7 runs (cell with vacuum): from 29 s (28 atoms, 6 k-points, 5 steps) to 6.5 min (84 atoms, 15 k-points, 8 steps) on 16 vCPUs (AMD EPYC), summing to 17 min.", "HSE06 single point with band energies (7 atoms, 4×4×4 k-mesh, bands at 2 k-points): 25 s on 16 vCPUs (AMD EPYC).", "r²SCAN+rVV10 single point with band energies, 2 runs (7 atoms, bands at 1 k-point): 3 s (32 k-points) and 7 s (4×4×4 k-mesh) on 4 vCPUs (AMD EPYC).", "r²SCAN+rVV10 single point with band energies, 2 runs (cell with vacuum): 69 s (42 atoms, 8 k-points, bands at 14 k-points) and 1.9 min (56 atoms, 16 k-points, bands at 20 k-points) on 16 vCPUs (AMD EPYC).", "HSE06 single point, 3 runs (cell with vacuum): from 47 s (28 atoms, 4 k-points) to 8.4 min (56 atoms, 6 k-points) on 16 vCPUs (AMD EPYC), summing to 11 min.", "Together these used 19 vCPU-hours and 7 s of an H100.", "These runs were for 6 cuts of its faces together."]}}